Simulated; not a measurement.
{"formula": "Sr2BiSbO6", "space_group": "P2_1/c", "property": "Bader charges", "method": {"name": "r²SCAN, with Bader's analysis of the density", "program": "our DFT code", "known_error": "In our tests on over 100 crystals, our DFT code's and VASP's mean charges of an element differed by 0.01 e in the median, and by about 0.3 e at most, in perchlorates, where our DFT code's match a calculation with all the electrons."}, "notes": ["A Bader charge is not an oxidation state: in a salt it's usually smaller, and in an alloy it also counts how the atoms share the space.", "Our own script averages the atoms' charges, and gives any maximum of the density on a bond between two like atoms of a non-metal or metalloid to those atoms.", "The values leave out spin–orbit coupling.", "The remaining notes are on the crystal's structure and ground state.", "With spin–orbit coupling a gap in r²SCAN is usually too narrow, so it needn't be nearer the real one than the gap without."], "caution": "The crystal's structure or ground state is in some doubt; see the notes after the results.", "structure": {"cell": {"a": 5.867, "b": 5.999, "c": 10.189, "beta": 124.9}, "sites": [["Sr", "4e", 0.2614, 0.045, 0.7497], ["Bi", "2a", 0, 0, 0], ["Sb", "2d", 0.5, 0, 0.5], ["O", "4e", 0.1774, 0.0343, 0.2713], ["O", "4e", 0.2719, 0.6879, 0.0462], ["O", "4e", 0.3715, 0.2267, 0.0539]], "relaxed_in": "r²SCAN", "starting_structure": "a calculated one from the Alexandria database"}, "values": {"mean_charges_e": {"Sr": 1.63, "Bi": 1.96, "Sb": 3.0, "O": -1.37}, "mean_basin_volumes_Å3": {"Sr": 16.7, "Bi": 17.0, "Sb": 9.1, "O": 14.6}}, "ground_state": {"method": "r²SCAN", "program": "our DFT code", "energy_above_hull_meV_per_atom": 5, "magnetic_order": "none"}, "notes_on_the_results": {"notes": ["The remaining notes are on the crystal's structure and ground state.", "Learned potentials relaxed some other structures of this formula and put them higher, and DFT didn't calculate them, so one may still be lower.", "Without spin–orbit coupling, a wide gap in r²SCAN of an oxide of Bi is typically within about 10% of the measured edge of absorption."]}, "run_times": {"this_property": ["Our DFT code, r²SCAN single point with Bader charges (20 atoms, 140 k-points): 10 s on 16 vCPUs (AMD EPYC)."]}}